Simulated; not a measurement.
{"formula": "Tl2PrNdS4", "space_group": "P2/m", "property": "refractive index and optical absorption", "method": {"name": "r²SCAN+rVV10 by independent particles, moved to HSE06's gap, without excitons, local fields, phonons or spin–orbit coupling", "program": "our DFT code", "known_error": "We have no test with 4f electrons held in the core, and in our tests on 54 other crystals with direct gaps over 1.2 eV, it missed the refractive index measured below the gap by 3% on average."}, "notes": ["If p, d or f levels of Tl form a band edge, spin–orbit coupling mixes them, which can brighten a weak or forbidden transition, though not one that parity forbids, and can shrink the spread between polarisations. The 4f electrons of Pr and Nd are held in the core, so every transition from or to them is missing, and the real crystal can absorb light below these onsets.", "The onsets share the error of HSE06's gap. In our tests on six semiconductors with 4f electrons in the core, HSE06's gap was narrower than the measured one, mostly an edge of absorption, by 0.35 eV on average and by up to 0.6.", "Coordinates of k are in the reciprocal axes of the conventional cell.", "The remaining notes are on the crystal's structure and ground state.", "Pr and Nd are calculated as trivalent, with their 4f electrons held in the core, so those moments and levels are left out. Their PAW files are pslibrary's, regenerated with an added f projector that was set by agreement with VASP.", "The gap in r²SCAN+rVV10 is typically 20 to 30% too narrow, by our tests.", "The ground state's values with spin–orbit coupling are our DFT code's without it, plus the changes that VASP finds in r²SCAN, since our DFT code can't add it with our PAW files that hold 4f electrons in the core."], "structure": {"cell": {"a": 7.212, "b": 4.164, "c": 7.804, "beta": 107.94}, "sites": [["Tl", "1a", 0, 0, 0], ["Tl", "1e", 0.5, 0.5, 0], ["Pr", "1f", 0, 0.5, 0.5], ["Nd", "1g", 0.5, 0, 0.5], ["S", "2m", 0.2382, 0, 0.7088], ["S", "2n", 0.2659, 0.5, 0.2921]], "relaxed_in": "r²SCAN+rVV10", "starting_structure": "a calculated one from the Alexandria database"}, "values": {"refractive_index_at_long_wavelengths": 2.58, "electronic_permittivity": 6.64, "refractive_index_at_589_nm": 2.77, "refractive_index_at_589_nm_by_polarisation": {"along b": 2.76, "along a": 2.76, "perpendicular to the ab plane": 2.79}, "birefringence_at_long_wavelengths": 0.022, "birefringence_at_589_nm": 0.03, "abbe_number": null, "onset_of_direct_absorption_at_1_per_μm_eV": 2.97, "onset_above_band_gap_eV": 0.84, "onset_of_direct_absorption_at_10_per_μm_eV": 3.8, "direct_absorption_at_589_nm_per_μm": 0, "efficiency_of_an_ideal_solar_cell_0.5_μm_thick_by_direct_absorption_percent": 3.4}, "ground_state": {"method": "r²SCAN+rVV10", "program": "our DFT code", "energy_above_hull_meV_per_atom": 0, "magnetic_order_without_4f_moments": "none"}, "notes_on_the_results": {"notes": ["Every transition is moved up by 0.43 eV, which makes the least direct gap 2.24 eV, as in HSE06. The band gap in HSE06 is 2.13 eV, and without phonons nothing is absorbed between the two.", "The transition across r²SCAN+rVV10's least direct gap, at the zone-boundary point k = (0, 0, 0.5), is forbidden or nearly so: its Kane energy 2|p|²/m is under 0.01 eV. The first transition at that point whose mean Kane energy is 1 eV or more lies 1.43 eV higher.", "Direct absorption that is under 1 per μm, but can still matter in a thick piece, begins at the least direct gap of 2.24 eV.", "Some polarisation reaches 1 per μm at 2.92 eV, and at 3.16 eV all of them do, a spread of 0.24 eV. The first polarisation lies perpendicular to the ab plane and the last along b, 90° apart.", "Up to 9 eV, the mean ε₂, smoothed by 0.1 eV, has peaks of 12 at 4.3 eV, 14 at 5.4 eV and 3.4 at 8.2 eV.", "The mean index rises by 0.1666 from 656 to 486 nm, for an Abbe number of 10.6, which doesn't count, since the crystal absorbs at or near those wavelengths.", "Sunlight (AM1.5G) offers 12.0 mA/cm² above the band gap of 2.13 eV, of which a film 500 nm thick on a mirror, with no reflection at its front, absorbs 2.1 by direct transitions. With only the radiative loss of a perfect absorber with that gap, a film's efficiency would be 3.4%."]}, "run_times": {"this_property": ["Our DFT code, HSE06 single point with band energies (8 atoms, 48 k-points, bands at 4 k-points): 2.2 min on 16 vCPUs (Intel Xeon).", "Our DFT code, r²SCAN+rVV10 single point with independent-particle optics (8 atoms, 80 k-points, 87 bands, k·p interpolation between the k-points): 94 s on 4 vCPUs (Intel Xeon).", "Our DFT code, r²SCAN+rVV10 single point with independent-particle optics (8 atoms, 80 k-points, 1 k-point for the optics, 26 empty bands): 25 s on 4 vCPUs (Intel Xeon).", "Together these used 43 vCPU-minutes."]}}